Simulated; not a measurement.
{"formula": "AgCuGa2Te2Se2", "space_group": "C2", "property": "lattice thermal conductivity", "of": {"temperature_K": 300}, "method": {"name": "the phonons' Boltzmann equation with three-phonon, four-phonon and isotope scattering, and wave-like tunnelling between branches, on forces from r²SCAN+rVV10", "program": "The DFT code, phono3py 4.13 and FourPhonon 1.3, with our own scripts for the force constants", "known_error": "In our test of r²SCAN near 300 K on 44 crystals that are bonded in three dimensions, it lay typically 13% above single crystals' measured values and 50% above polycrystals', and one in ten was off by a factor of 2."}, "notes": ["Ag and Cu are ordered here on sites with like surroundings, over which a real sample may mix them at random. The conductivity is the ordered model's. Scattering by disorder is left out, so the disordered alloy's may be several times lower, above all where it mixes unlike masses.", "The conductivity is a mean over directions, for the perfect lattice as it is at 0 K, whether or not that survives to this temperature.", "The force constants were fitted to the forces in 178 randomly displaced supercells, with Born charges found by perturbation theory with r²SCAN.", "The strongest bonds set the cubic forces' share, which says little of a loosely held atom.", "The carriers' medians are weighted by the heat that each mode carries, and that of the free path needn't be the product of the other two. These medians follow whichever modes still carry the heat, so more scattering can raise them.", "Branches are counted from the lowest at each wavevector.", "The phonons' mesh has 1,386 wavevectors, and a listed mode's share of the heat is that of all its equivalent wavevectors together. The modes nearest Γ also stand for the longer waves that the mesh misses, so their shares, and those of the lowest frequencies, depend on the mesh. The four-phonon rates are sampled at random, so the lifetime and share of a mode that is scattered mostly that way can be far off.", "Tunnelling between branches is in the conductivity, and is left out of the shares of the heat and of the medians.", "Wavevectors q are in the reciprocal axes of the conventional cell.", "The values leave out spin–orbit coupling.", "The remaining notes are on the crystal's structure and ground state.", "r²SCAN+rVV10 puts Cu's and Ag's filled d levels too high, so such a compound's gap is typically 0.6 to 1.1 eV too narrow, and can close.", "With spin–orbit coupling a gap in r²SCAN+rVV10 is usually too narrow, so it needn't be nearer the real one than the gap without."], "values": {"conductivity_W_per_m_K": 2.2, "conductivity_by_axis_W_per_m_K": {"a": 2.2, "b": 1.9, "c": 2.3}, "principal_conductivities_W_per_m_K": [1.9, 2.2, 2.5], "isotopically_pure_conductivity_W_per_m_K": 2.2, "conductivity_in_100_nm_grains_W_per_m_K": 1.3, "conductivity_by_axis_within_one_100_nm_grain_W_per_m_K": {"a": 1.3, "b": 1.1, "c": 1.4}, "frequency_below_which_heat_is_carried_in_100_nm_grains_cm-1": {"50%": 37, "90%": 94}, "percent_of_heat_by_the_lowest_three_branches_in_100_nm_grains": 54, "lattice_thermal_diffusivity_mm2_per_s": 1.4, "isochoric_heat_capacity_MJ_per_m3_K": 1.55, "heat_carriers": {"median_free_path_nm": 60, "median_speed_km_per_s": 1.8, "median_lifetime_ps": 29, "percent_of_heat_capacity_that_carries_half_the_heat": 0.51}, "frequency_below_which_heat_is_carried_cm-1": {"50%": 26, "90%": 79}, "percent_of_heat_by_frequency_cm-1": {"0 to 10": 5, "10 to 20": 32, "20 to 30": 23, "30 to 40": 10, "40 to 50": 5, "50 to 60": 8, "60 to 70": 5, "70 to 80": 3, "80 to 90": 3, "90 to 100": 2, "over 100": 5}, "percent_of_heat_by_branch": {"1": 31, "2": 26, "3": 14, "4": 5, "5": 5, "6": 3, "7 to 24": 16}, "modes_that_carry_the_most_heat": [{"branch": 3, "at": "q = (0, 1/7, 0)", "equivalent_wavevectors": 2, "frequency_cm-1": 15, "speed_km_per_s": 3.6, "lifetime_ps": 150, "percent_of_heat": 3.5}, {"branch": 1, "at": "q = (1/9, 1/7, 0)", "equivalent_wavevectors": 4, "frequency_cm-1": 12, "speed_km_per_s": 1.9, "lifetime_ps": 130, "percent_of_heat": 2.4}, {"branch": 1, "at": "q = (1/9, 1/7, −1/11)", "equivalent_wavevectors": 4, "frequency_cm-1": 10, "speed_km_per_s": 1.6, "lifetime_ps": 190, "percent_of_heat": 2.1}, {"branch": 1, "at": "q = (1/9, 0, −1/11)", "equivalent_wavevectors": 2, "frequency_cm-1": 11, "speed_km_per_s": 2.2, "lifetime_ps": 160, "percent_of_heat": 2.0}, {"branch": 2, "at": "q = (1/9, 1/7, −1/11)", "equivalent_wavevectors": 4, "frequency_cm-1": 15, "speed_km_per_s": 2.4, "lifetime_ps": 82, "percent_of_heat": 2.0}, {"branch": 3, "at": "q = (1/9, 0, 0)", "equivalent_wavevectors": 2, "frequency_cm-1": 23, "speed_km_per_s": 3.6, "lifetime_ps": 49, "percent_of_heat": 2.0}, {"branch": 2, "at": "q = (1/9, 0, −1/11)", "equivalent_wavevectors": 2, "frequency_cm-1": 11, "speed_km_per_s": 2.1, "lifetime_ps": 160, "percent_of_heat": 1.9}, {"branch": 3, "at": "q = (1/9, 0, −1/11)", "equivalent_wavevectors": 2, "frequency_cm-1": 19, "speed_km_per_s": 3.6, "lifetime_ps": 55, "percent_of_heat": 1.9}], "heat_capacity_weighted_anharmonic_linewidth_percent_of_frequency": 2.9, "cubic_forces_at_classical_thermal_displacements_percent_of_harmonic": 22, "four_phonon_percent_of_heat_carrying_phonons_scattering": 20, "tunnelling_percent_of_conductivity": 5}, "structure": {"cell": {"a": 8.38, "b": 11.56, "c": 5.911, "beta": 134.21}, "sites": [["Ag", "2a", 0, 0, 0], ["Cu", "2b", 0, 0.7792, 0.5], ["Ga", "2a", 0, 0.5096, 0], ["Ga", "2b", 0, 0.2717, 0.5], ["Te", "4c", 0.2378, 0.6477, 0.9853], ["Se", "4c", 0.2315, 0.3855, 0.466]], "relaxed_in": "r²SCAN+rVV10", "starting_structure": "a calculated one from the Materials Project"}, "ground_state": {"method": "r²SCAN+rVV10", "program": "dft", "energy_above_hull_meV_per_atom": 34, "magnetic_order": "none"}, "notes_on_the_results": {"notes": ["The direction of the lowest principal value lies along b.", "The conductivity would be 28% higher without four-phonon scattering, and 1% lower in the relaxation-time approximation.", "Our own correction for the longest sound waves, which phono3py's mesh samples poorly, gives 13% of the conductivity.", "The grains' walls are taken to scatter every phonon. The conductivity in grains includes 0.10 W/(m K) of tunnelling, which was calculated again with the walls' scattering added to the modes' widths. The values by axis within one grain include tunnelling.", "Tunnelling isn't calculated again for the mean values without four-phonon scattering and with one isotope of each element, but is held at 0.10 W/(m K).", "By the fitted force constants, the lowest optical mode at Γ is 34 cm⁻¹, with 36% of its kinetic energy on Ag, 23% on Te, 17% on Cu and 16% on Se; and the lowest mode of the waves that double the cell, at q = (1, 0, 1/2), is 31 cm⁻¹, moving the atoms mostly along a, with 45% of its kinetic energy on Te and 43% on Ag. Under 40 cm⁻¹ the fit can be off by tens of cm⁻¹, and can hide a weak instability. A mode can be low because its atoms are heavy, so these shares needn't show which atom is held most loosely.", "A separate calculation of its harmonic spectrum, by frozen waves, found no imaginary mode at its own wavevectors."]}, "run_times": {"this_property": ["Drawing of randomly displaced supercells: 1 s on 4 vCPUs (Intel Xeon).", "r²SCAN+rVV10 single point, 144 runs: from 7 s (32 atoms, 2×2×2 k-mesh) to 26 s (40 atoms, 12 k-points) on 16 vCPUs (AMD EPYC), summing to 34 min.", "r²SCAN+rVV10 single point, 38 runs (24 atoms): from 22 s (9 k-points) to 35 s (12 k-points) on 4 vCPUs (AMD EPYC), summing to 19 min.", "r²SCAN DFPT permittivity and Born charges with their ground state (8 atoms, 200 k-points, further k-points of its own for the field's response): 1.9 min on 16 vCPUs (AMD EPYC).", "phono3py and FourPhonon, phonon Boltzmann transport with three-phonon scattering and randomly sampled four-phonon processes, after a fit of force constants to given forces (8 atoms, 1,386 three-phonon q-points): 6.0 min on 16 vCPUs (AMD EPYC).", "Together these used 12 vCPU-hours."]}}